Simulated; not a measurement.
{"formula": "NaNO2", "space_group": "Imm2", "property": "the electronic and static permittivities, Born charges and optical vibrations at Γ", "method": {"name": "the dielectric response, starting from the crystal as relaxed in PBEsol", "program": "our DFT code", "run_in": "PBEsol", "as_run": ["Our DFT code calculated the response to a field and the vibrations at Γ by perturbation theory in PBEsol, for the relaxed crystal."], "by_quantity": ["birefringence: PBEsol, of the electrons alone, at long wavelengths; in size", "refractive index: PBEsol, of the electrons alone, at long wavelengths"], "in_general": "Perturbation theory gives the electronic permittivity and, except in most magnets, the Born charges. Where it can't take the ground state's functional, another stands in. Harmonic vibrations give the ions' part. Against measurements, r²SCAN's electronic permittivity was typically 5% off (HSE06's 2%), at worst 31% high or 66% low, and the top frequency 3%. Across 120 crystals, r²SCAN's static permittivity was typically 4% off below 20, and 21% above. Our DFT code gives the electrons' response and force constants. A repeat uses VASP. Our own scripts take slopes where runs give only forces or Berry phases, impose symmetry and sum rules, find the modes, and apply Gonze and Lee's formulas."}, "notes": ["Our DFT code calculated the response to a field and the vibrations at Γ by perturbation theory in PBEsol, for the relaxed crystal."], "values": {"electronic_permittivity": 2.27, "static_permittivity": 5.1, "refractive_index": 1.507, "birefringence": 0.303, "lowest_optical_vibration_at_Γ_in_cm⁻¹": 125, "highest_vibration_at_Γ_without_the_longitudinal_shift_in_cm⁻¹": 1341, "highest_vibration_at_Γ_with_the_longitudinal_shift_in_cm⁻¹": 1365}, "structure": {"cell": {"a": 3.562, "b": 5.412, "c": 5.527}, "sites": [["Na", "2a", 0, 0, 0], ["N", "2a", 0, 0, 0.4619], ["O", "4d", 0, 0.1955, 0.5852]], "relaxed_in": "PBEsol", "starting_structure": "a measured one from the Crystallography Open Database"}, "notes_on_the_results": {"notes": ["Electronic permittivity ε∞, with the ions held: 1.86 along a, 2.78 along b and 2.17 along c, with a mean of 2.27. Well below the gap and above the vibrations, the mean gives a refractive index of 1.507, and the birefringence is 0.303.", "Born charges in e, as means over directions: Na +1.11, N +0.87 (principal values −0.13, +0.15 and +2.59), O −0.99 (principal values −2.04, −0.48 and −0.45). For a shift and a field along c they are +1.07, +0.15 and −0.61.", "Static permittivity, with the ions free and the cell held: 4.69 along a, 6.84 along b and 3.88 along c, with a mean of 5.14. Of the 2.87 that the ions add to the mean, 0.88 comes from the vibration at 146 cm⁻¹ (kinetic energy 64% Na, 23% N and 13% O), 0.69 from that at 188 cm⁻¹ (55% O and 44% Na) and 0.56 from that at 205 cm⁻¹ (67% Na and 24% O). The polar vibrations' mean frequency, weighted by what each adds and taken over inverse squares, is 174 cm⁻¹.", "Optical vibrations at Γ, without the longitudinal shift, in cm⁻¹: 125, 146*, 154*, 188*, 205*, 254*, 822*, 1237*, 1341*. Those marked * are infrared-active. The lowest one's kinetic energy is 100% O, and the highest one's 52% N and 48% O. With the field that a long polar wave brings, the highest frequency in any direction is 1365 cm⁻¹, and that vibration's kinetic energy is 60% N and 39% O."]}, "run_times": {"this_calculation": ["Our DFT code, PBEsol DFPT Γ-point phonons, permittivity and Born charges with their ground state (4 atoms, 288 k-points, 768-point k-mesh for the field's response in a reduced basis): 50 s on 4 vCPUs (Intel Xeon)."]}}